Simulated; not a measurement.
{"formula": "Cr2C", "space_group": "Pnnm", "property": "surface energy and work function", "of": {"face": "(0 1 0)", "termination": "Cr, with C at 0.69 Å beneath it as cut"}, "method": {"name": "r²SCAN on a slab", "program": "dft", "known_error": "In our r²SCAN tests on four faces of Fe and Ni, work functions were 0.25 to 1.0 eV too low, and Fe's mean surface energy matched measurement; other magnets' are untested."}, "notes": ["The slab was started in the crystal's magnetic order, and no other was tried at the face.", "The surface stress is rough: in our test on one face of a metal, it went from 0.8 to 1.9 N/m with the mesh and the thickness.", "The moments are sizes, for each element's outermost atoms, however deep those lie. Each is within a sphere whose radius is about 0.4 of its atom's shortest bond, so a change in that bond at the face changes the value by that alone.", "The cut breaks 60.0 Cr–Cr (2.80 to 2.88 Å) and 15.0 Cr–C (2.02 Å) bonds per nm², for the two new faces together.", "The slab is bare and stoichiometric. A learned potential (PET-OMat) chose its cut and starting positions, from which r²SCAN relaxed it. A reconstruction may have been missed, and no other thickness was tried.", "The remaining notes are on the crystal's structure and ground state.", "r²SCAN puts the magnetic metals Cr, Fe and Co too low in energy beside many of their compounds, so one that has been made can seem unstable, most of all where that element is among its competing phases.", "r²SCAN can give a metal moments that are too large, or that the real one lacks, and can choose the wrong order."], "structure": {"cell": {"a": 4.53, "b": 4.77, "c": 2.941}, "sites": [["Cr", "4g", 0.2453, 0.3545, 0], ["C", "2a", 0, 0, 0]], "relaxed_in": "r²SCAN", "starting_structure": "a calculated one from the Alexandria database", "slab": {"atoms": 18, "thickness_A": 14.3, "surface_cell": {"a": 2.94, "b": 4.53, "gamma": 90.0}}}, "values": {"surface_energy_J_per_m2": 2.59, "work_function_eV": 3.72, "tensile_surface_stress_averaged_over_directions_N_per_m": 1.6, "outer_atoms_move_out_from_slab_middle_A": {"Cr": -0.11}, "moment_within_spheres_of_topmost_atoms_μB": {"Cr": 2.44}, "their_moment_within_spheres_in_the_crystal_μB": {"Cr": 1.89}}, "ground_state": {"method": "r²SCAN", "program": "dft", "energy_above_hull_meV_per_atom": 13, "magnetic_order": "antiferromagnetic"}, "notes_on_the_results": {"notes": ["The remaining notes are on the crystal's structure and ground state.", "Another structure of this formula, one built by analogy with a form of V₂C, in space group Pbcn, lies 8 meV per atom below the crystal."]}, "run_times": {"this_property": ["The learned potential PET-OMat, first guess at the structure, which DFT may not use (6 atoms): 9 s on 4 vCPUs (Intel Xeon).", "The learned potential PET-OMat, screening and relaxations of candidate slabs, 3 runs (at most 96 atoms): from 33 s (1 face) to 2.7 min (14 faces) on 16 vCPUs (AMD EPYC), summing to 3.9 min.", "r²SCAN relaxation in a fixed cell, 3 runs (spin-polarised, cell with vacuum): from 64 s (18 atoms, 104 k-points, 5 steps) to 91 s (24 atoms, 78 k-points, 6 steps) on 16 vCPUs (AMD EPYC), summing to 4.0 min.", "r²SCAN single point, 6 runs (spin-polarised): from 24 s (6 atoms, 3,192 k-points) to 1.9 min (30 atoms, 120 k-points, cell with vacuum) on 16 vCPUs (AMD EPYC), summing to 5.2 min.", "Together these used 3.5 vCPU-hours.", "These runs were for 3 cuts of its faces together."]}}